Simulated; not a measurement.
{"formula": "Bi2Sn5S8", "space_group": "P-3m1", "property": "electronic permittivity and Born charges", "method": {"name": "HSE06 perturbation theory, with the ions held, on the structure from r²SCAN+rVV10", "program": "dft", "known_error": "In our tests of HSE06 on 19 crystals without moments, the electronic permittivity was typically 2% from the measured one, and at worst 35% too low."}, "notes": ["HSE06, or a U, can also open a gap in a crystal that is really a metal, and an insulator's response then doesn't apply to it.", "The structure's stability wasn't tested in HSE06."], "caution": "Some of these results are doubtful; see the notes after them.", "structure": {"cell": {"a": 4.063, "c": 26.067}, "sites": [["Bi", "2c", 0, 0, 0.3942], ["Sn", "1a", 0, 0, 0], ["Sn", "2d", "1/3", "2/3", 0.1293], ["Sn", "2d", "1/3", "2/3", 0.741], ["S", "2c", 0, 0, 0.1935], ["S", "2d", "1/3", "2/3", 0.3223], ["S", "2d", "1/3", "2/3", 0.5524], ["S", "2d", "1/3", "2/3", 0.9355]], "relaxed_in": "r²SCAN+rVV10", "starting_structure": "a calculated one, made by putting other elements into a structure from the Materials Project or the Crystallography Open Database and relaxing it with the learned potential PET-OMat"}, "values": {"electronic_permittivity": null, "refractive_index": null, "principal_refractive_indices": null, "birefringence": null, "reflectance_below_the_gap": null, "electronic_polarisability_Å3_per_formula_unit": null, "electronic_permittivity_tensor": null, "born_charges_e": null}, "ground_state": {"method": "r²SCAN+rVV10", "program": "dft", "energy_above_hull_meV_per_atom": 72, "magnetic_order": "none"}, "notes_on_the_results": {"notes": ["The numbers that follow are only as calculated, and are too unsure to count as results. The response to a field didn't converge with the k-points of our usual mesh, and no finer one was run.", "Electronic permittivity ε∞, with the ions held: 17.94 in the plane of a and b and 16.21 along c, with a mean of 17.37. Well below the gap and above the vibrations, the mean gives a refractive index of 4.167, and the birefringence is 0.209, with the lower index for a field along c.", "Born charges in e, as means over directions, with their range over an element's sites: Bi +5.97, Sn +4.12 to +4.57, S −4.74 to −3.57.", "The crystal has no gap in r²SCAN+rVV10, and a separate run found one of 0.19 eV in HSE06. Band gap in HSE06, with spin–orbit coupling: none, or under 0.05 eV, against 0.19 eV without it.", "Where the gap without exact exchange is narrow or closed, as it is here, HSE06's electronic permittivity can be far off.", "The remaining notes are on the crystal's structure and ground state.", "The ground state's bands, in r²SCAN+rVV10, touch or overlap only slightly, and that functional can close a real gap.", "Spin–orbit coupling takes the ground state's density of states at the Fermi level from 0.00 to 0.06 per eV per atom."]}, "run_times": {"this_property": ["HSE06 single point (15 atoms, 27 k-points): 20 s on 16 vCPUs (Intel Xeon).", "HSE06 DFPT permittivity and Born charges with their ground state (15 atoms, 27 k-points): 9.8 min on 32 vCPUs (Intel Xeon).", "Together these used 5.3 vCPU-hours."]}}